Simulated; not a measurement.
{"formula": "Ce3Ga3Ge2O10S3", "space_group": "P-62c", "property": "magnetic order and moments", "units": {"net spin moment": "μB per formula unit", "spin moment of Ce": "μB"}, "notes": ["An atom's calculated moment is the spin within a sphere whose radius is about 0.4 of its shortest bond. That isn't what is measured: in an ionic crystal it leaves out part of the ion's spin, a tenth in one test. So no difference from a measured moment is worked out.", "A ground state's magnetic order is among collinear orders.", "A ground state's net spin moment is of the spins alone.", "A ground state's spin moment of Ce is of the spin within an atomic sphere.", "A hybrid's magnetic order is among a few collinear orders from r²SCAN's search.", "The starting structure is from Yan et al., Dalton Transactions, 2025, doi:10.1039/d5dt01100k.", "Each ground state has the lowest of a few collinear magnetic orders, which needn't be the real crystal's.", "A method without structure_from relaxed the crystal itself. Its time sums all of its runs on this crystal, with any search of magnetic orders. A method with structure_from starts from that ground state, whose runs its time leaves out, and so does one with relaxed_again_from, which then relaxes the crystal by its own method. Runs on elements and free atoms, which many crystals share, are mostly left out too. Machines differ, so like runs' times can differ severalfold. K-points are counted before symmetry."], "notes_on_several_methods": [{"methods": ["LDA", "AM05", "PBE in VASP 6.6.1", "PBEsol", "BEEF-vdW", "optB86b-vdW", "optB88-vdW", "PBE+D3", "rev-vdW-DF2", "rVV10", "vdW-DF-cx", "vdW-DF2", "vdW-DF3-opt2"], "note": "The ground state's runs didn't search the filling of the open d or f shell, so a state of lower energy, perhaps with a gap, may have been missed."}], "calculated": {"the local density approximation": [{"method": "LDA", "program": "our DFT code", "values": {"magnetic order": "ferromagnetic", "net spin moment": 2.99, "spin moment of Ce": 0.88}, "vCPU_hours": 99, "longest_run": "Our DFT code, LDA single point, with its SCF unconverged (84 atoms, 126 k-points, spin-polarised): 2.7 h on 16 vCPUs (Intel Xeon)"}], "GGAs": [{"method": "AM05", "program": "VASP 6.6.1", "qualified_as": {"magnetic order": "undecided"}, "values": {"magnetic order": "ferromagnetic", "net spin moment": 3.0, "spin moment of Ce": 0.9}}, {"method": "BLYP", "program": "our DFT code", "qualified_as": {"magnetic order": "undecided"}, "values": {"magnetic order": "ferromagnetic", "net spin moment": 3.0, "spin moment of Ce": 0.93}, "vCPU_hours": 682, "longest_run": "Our DFT code, BLYP relaxation (84 atoms, 100 k-points, spin-polarised, 6 steps): 5.5 h on 32 vCPUs (Intel Xeon)"}, {"method": "PBE", "program": "VASP 6.6.1", "qualified_as": {"magnetic order": "undecided"}, "values": {"magnetic order": "ferromagnetic", "net spin moment": 3.0, "spin moment of Ce": 0.92}}, {"method": "PBE", "program": "Our DFT code and perhaps", "qualified_as": {"magnetic order": "undecided"}, "values": {"magnetic order": "ferromagnetic", "net spin moment": 3.0, "spin moment of Ce": 0.92}, "vCPU_hours": 750, "longest_run": "Our DFT code, PBE relaxation, unfinished (84 atoms, 100 k-points, spin-polarised): 20 h on 16 vCPUs (AMD EPYC)"}, {"method": "PBEsol", "program": "our DFT code", "qualified_as": {"magnetic order": "undecided"}, "values": {"magnetic order": "ferromagnetic", "net spin moment": 3.0, "spin moment of Ce": 0.9}, "vCPU_hours": 170, "longest_run": "Our DFT code, PBEsol single point, with its SCF unconverged (84 atoms, 126 k-points, spin-polarised): 4.9 h on 16 vCPUs (AMD EPYC)"}, {"method": "PBEsol", "program": "VASP 6.6.1", "qualified_as": {"magnetic order": "undecided"}, "values": {"magnetic order": "ferromagnetic", "net spin moment": 2.99, "spin moment of Ce": 0.9}}, {"method": "revPBE", "program": "our DFT code", "qualified_as": {"magnetic order": "undecided"}, "caution": "Some of these results are doubtful; see the notes after them.", "values": {"magnetic order": "ferromagnetic", "net spin moment": 3.0, "spin moment of Ce": 0.94}, "vCPU_hours": 273, "longest_run": "Our DFT code, revPBE single point (84 atoms, 32 k-points, spin-polarised, light settings): 2.2 h on 32 vCPUs (Intel Xeon)", "notes_on_the_results": {"notes": ["Another order, which lay 0.6 meV per Ce above parallel spins in the rougher runs, has no final run on this state's structure. So their lead may be smaller, and none is counted."]}}, {"method": "RPBE", "program": "our DFT code", "values": {"magnetic order": "ferrimagnetic", "net spin moment": 2.0, "spin moment of Ce": 0.93}, "vCPU_hours": 598, "longest_run": "Our DFT code, RPBE relaxation (84 atoms, 100 k-points, spin-polarised, 10 steps): 6.3 h on 32 vCPUs (AMD EPYC)"}], "GGAs with dispersion forces": [{"method": "BEEF-vdW", "program": "VASP 6.6.1", "qualified_as": {"magnetic order": "undecided"}, "values": {"magnetic order": "ferromagnetic", "net spin moment": 3.0, "spin moment of Ce": 0.94}}, {"method": "optB86b-vdW", "program": "VASP 6.6.1", "qualified_as": {"magnetic order": "undecided"}, "values": {"magnetic order": "ferromagnetic", "net spin moment": 3.0, "spin moment of Ce": 0.92}}, {"method": "optB88-vdW", "program": "VASP 6.6.1", "qualified_as": {"magnetic order": "undecided"}, "values": {"magnetic order": "ferromagnetic", "net spin moment": 3.0, "spin moment of Ce": 0.92}}, {"method": "PBE+D3", "program": "our DFT code", "qualified_as": {"magnetic order": "undecided"}, "values": {"magnetic order": "ferrimagnetic", "net spin moment": 1.98, "spin moment of Ce": 0.92}, "vCPU_hours": 777, "longest_run": "Our DFT code, PBE+D3 relaxation (84 atoms, 3×3×3 k-mesh, spin-polarised, 16 steps): 8.4 h on 32 vCPUs (Intel Xeon)"}, {"method": "rev-vdW-DF2", "program": "VASP 6.6.1", "qualified_as": {"magnetic order": "undecided"}, "values": {"magnetic order": "ferromagnetic", "net spin moment": 3.0, "spin moment of Ce": 0.92}}, {"method": "revPBE+D3", "program": "our DFT code", "values": {"magnetic order": "ferrimagnetic", "net spin moment": 2.0, "spin moment of Ce": 0.93}, "vCPU_hours": 608, "longest_run": "Our DFT code, revPBE+D3 relaxation (84 atoms, 3×3×3 k-mesh, spin-polarised, 21 steps): 5.7 h on 32 vCPUs (AMD EPYC)"}, {"method": "rVV10", "program": "VASP 6.6.1", "qualified_as": {"magnetic order": "undecided"}, "values": {"magnetic order": "ferromagnetic", "net spin moment": 2.99, "spin moment of Ce": 0.91}}, {"method": "vdW-DF-cx", "program": "VASP 6.6.1", "qualified_as": {"magnetic order": "undecided"}, "values": {"magnetic order": "ferromagnetic", "net spin moment": 3.0, "spin moment of Ce": 0.91}}, {"method": "vdW-DF2", "program": "VASP 6.6.1", "qualified_as": {"magnetic order": "undecided"}, "values": {"magnetic order": "ferromagnetic", "net spin moment": 3.0, "spin moment of Ce": 0.93}}, {"method": "vdW-DF3-opt2", "program": "VASP 6.6.1", "qualified_as": {"magnetic order": "undecided"}, "values": {"magnetic order": "ferromagnetic", "net spin moment": 3.0, "spin moment of Ce": 0.92}}], "meta-GGAs": [{"method": "LAK", "program": "VASP 6.6.1", "qualified_as": {"magnetic order": "undecided"}, "values": {"magnetic order": "ferromagnetic", "net spin moment": 3.0, "spin moment of Ce": 0.94}}, {"method": "r²SCAN", "program": "our DFT code", "qualified_as": {"magnetic order": "undecided"}, "values": {"magnetic order": "ferromagnetic", "net spin moment": 3.0, "spin moment of Ce": 0.94}, "vCPU_hours": 619, "longest_run": "Our DFT code, r²SCAN relaxation (84 atoms, 3×3×3 k-mesh, spin-polarised, 21 steps): 5.8 h on 32 vCPUs (AMD EPYC)"}, {"method": "r²SCAN", "program": "VASP 6.6.1", "qualified_as": {"magnetic order": "undecided"}, "values": {"magnetic order": "ferromagnetic", "net spin moment": 3.0, "spin moment of Ce": 0.93}}, {"method": "r²SCAN+D3", "program": "our DFT code", "qualified_as": {"magnetic order": "undecided"}, "caution": "Some of these results are doubtful; see the notes after them.", "values": {"magnetic order": "ferromagnetic", "net spin moment": 3.0, "spin moment of Ce": 0.94}, "vCPU_hours": 739, "longest_run": "Our DFT code, r²SCAN+D3 single point (84 atoms, 32 k-points, spin-polarised, light settings): 3.5 h on 32 vCPUs (Intel Xeon)", "notes_on_the_results": {"notes": ["Another order, which lay 42 meV per Ce below parallel spins in the rougher runs, has no final run on this state's structure. So their lead may be smaller, and none is counted."]}}, {"method": "r²SCAN+D4", "program": "our DFT code", "qualified_as": {"magnetic order": "undecided"}, "caution": "Some of these results are doubtful; see the notes after them.", "values": {"magnetic order": "ferrimagnetic", "net spin moment": 0.0, "spin moment of Ce": 0.94}, "vCPU_hours": 365, "longest_run": "Our DFT code, r²SCAN+D4 relaxation (84 atoms, 3×3×3 k-mesh, spin-polarised, 16 steps): 4.0 h on 32 vCPUs (AMD EPYC)", "notes_on_the_results": {"notes": ["In our runs on such 4f spins, the parallel order and the best opposed one mostly lie within a few meV, so a difference this large probably comes from another filling of the 4f orbitals. It isn't counted as a coupling of the spins, and the order is in doubt."]}}, {"method": "r²SCAN+rVV10", "program": "our DFT code", "qualified_as": {"magnetic order": "undecided"}, "caution": "Some of these results are doubtful; see the notes after them.", "values": {"magnetic order": "ferrimagnetic", "net spin moment": 1.0, "spin moment of Ce": 0.93}, "vCPU_hours": 523, "longest_run": "Our DFT code, r²SCAN+rVV10 relaxation (84 atoms, 3×3×3 k-mesh, spin-polarised, 15 steps): 4.3 h on 32 vCPUs (AMD EPYC)", "notes_on_the_results": {"notes": ["The order that is lowest in the list has no final run to set against this one, so the pattern of the opposed spins is in doubt.", "In our runs on such 4f spins, the parallel order and the best opposed one mostly lie within a few meV, so a difference this large probably comes from another filling of the 4f orbitals. It isn't counted as a coupling of the spins, and the order is in doubt."]}}, {"method": "SCAN", "program": "VASP 6.6.1", "qualified_as": {"net spin moment": "in its own antiferromagnetic order"}, "values": {"magnetic order": "antiferromagnetic", "net spin moment": 0.0, "spin moment of Ce": 0.92}}], "hybrid functionals": [{"method": "B3LYP", "program": "our DFT code", "qualified_as": {"magnetic order": "undecided"}, "values": {"magnetic order": "ferromagnetic", "net spin moment": 3.0, "spin moment of Ce": 0.94}, "vCPU_hours": 343, "longest_run": "Our DFT code, B3LYP relaxation (42 atoms, 2×2×2 k-mesh, spin-polarised, 12 steps): 4.5 h on 32 vCPUs (Intel Xeon)"}, {"method": "HSE06", "program": "our DFT code", "qualified_as": {"magnetic order": "undecided"}, "values": {"magnetic order": "ferromagnetic", "net spin moment": 3.0, "spin moment of Ce": 0.94}, "vCPU_hours": 199, "longest_run": "Our DFT code, HSE06 relaxation (42 atoms, 2×2×2 k-mesh, spin-polarised, 12 steps): 2.2 h on 32 vCPUs (AMD EPYC)"}, {"method": "HSE06+D3", "program": "our DFT code", "qualified_as": {"magnetic order": "undecided"}, "values": {"magnetic order": "ferrimagnetic", "net spin moment": 1.0, "spin moment of Ce": 0.94}, "vCPU_hours": 310, "longest_run": "Our DFT code, HSE06+D3 relaxation (42 atoms, 12 k-points, spin-polarised, 10 steps): 2.4 h on 32 vCPUs (AMD EPYC)"}, {"method": "HSEsol", "program": "our DFT code", "qualified_as": {"magnetic order": "undecided"}, "values": {"magnetic order": "ferromagnetic", "net spin moment": 3.0, "spin moment of Ce": 0.94}, "vCPU_hours": 179, "longest_run": "Our DFT code, HSEsol relaxation (42 atoms, 2×2×2 k-mesh, spin-polarised, 11 steps): 1.7 h on 32 vCPUs (AMD EPYC)"}, {"method": "PBE0", "program": "our DFT code", "qualified_as": {"magnetic order": "undecided"}, "values": {"magnetic order": "ferromagnetic", "net spin moment": 3.0, "spin moment of Ce": 0.94}, "vCPU_hours": 208, "longest_run": "Our DFT code, PBE0 relaxation (42 atoms, 2×2×2 k-mesh, spin-polarised, 10 steps): 1.9 h on 32 vCPUs (AMD EPYC)"}, {"method": "r²SCAN0", "program": "our DFT code", "qualified_as": {"magnetic order": "undecided"}, "values": {"magnetic order": "ferromagnetic", "net spin moment": 3.0, "spin moment of Ce": 0.94}, "vCPU_hours": 260, "longest_run": "Our DFT code, r²SCAN0 relaxation (42 atoms, 2×2×2 k-mesh, spin-polarised, 12 steps): 3.4 h on 32 vCPUs (Intel Xeon)"}, {"method": "r²SCANh", "program": "our DFT code", "qualified_as": {"magnetic order": "undecided"}, "values": {"magnetic order": "ferromagnetic", "net spin moment": 3.0, "spin moment of Ce": 0.94}, "vCPU_hours": 161, "longest_run": "Our DFT code, r²SCANh relaxation (42 atoms, 2×2×2 k-mesh, spin-polarised, 10 steps): 76 min on 32 vCPUs (AMD EPYC)"}]}, "without_a_value": [{"methods": ["r²SCAN in ABINIT"], "why": "Our set-up doesn't run it."}, {"methods": ["revTPSS in VASP", "MS2 in VASP"], "why": "It gave no result. It was stopped before it finished."}, {"methods": ["r²SCAN-L in VASP"], "why": "Our set-up doesn't run it."}, {"methods": ["OFR2 in VASP"], "why": "Our set-up doesn't run it."}, {"methods": ["linear response for U and V", "linear response for U and V in r²SCAN"], "why": "Our set-up doesn't run it: Linear response is set up here to give a U to the d shells of Sc to Cu, Y to Ag and Hf to Au, and this crystal has none of those."}], "notes_on_the_results": {"notes": ["The starting structure is a measured one, from a paper's table, with 42 atoms in the primitive cell."], "notes_on_several_methods": [{"methods": ["revPBE", "B3LYP", "HSE06", "HSE06+D3", "HSEsol", "PBE0", "r²SCAN0", "r²SCANh"], "note": "Its relaxed structure has space group Ama2, to within 0.1 Å."}, {"methods": ["RPBE", "PBE+D3", "revPBE+D3", "r²SCAN+rVV10", "HSE06+D3"], "note": "Its ground state is ferrimagnetic by opposed spins, unequal in size or number, on sites that are all alike in the starting structure."}, {"methods": ["PBE+D3", "revPBE+D3", "r²SCAN in our DFT code", "r²SCAN+D3", "r²SCAN+D4", "r²SCAN+rVV10"], "note": "Its relaxed structure has space group C2."}]}}